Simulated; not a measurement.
{"formula": "Nb2NiGe", "space_group": "P2_1/m", "property": "plasma frequency and Fermi velocity", "method": {"name": "r²SCAN", "program": "The DFT code and BoltzTraP2 26.3.1", "known_error": "In our tests on 28 metals, its plasma frequencies missed the measured ones by 13% in the median and were mostly too high, most of all in the magnets Fe and FeSn, at 1.7 and 2.6 times the measured."}, "notes": ["BoltzTraP2 interpolated the bands from 445 irreducible k-points. The sums over the Fermi surface are at 300 K, without spin–orbit coupling. The plasma frequency is Drude's, unscreened. All electrons are taken to have one mean free path λ, which isn't calculated. Correlations that make electrons heavier are left out.", "These are the figures of the magnetic order that is given, and can change much with that order."], "caution": "The crystal's structure or ground state is in some doubt; see the notes after the results.", "values": {"plasma_frequency_eV": 3.23, "rms_fermi_velocity_1e5_m_per_s": 2.79, "resistivity_times_mean_free_path_1e-16_ohm_m2": 14.7, "lowest_plasma_frequency_eV": 2.69, "highest_plasma_frequency_eV": 4.06, "resistivity_times_mean_free_path_along_best_axis_1e-16_ohm_m2": 9.62, "resistivity_times_mean_free_path_along_worst_axis_1e-16_ohm_m2": 20.6, "spin_polarisation_of_current_percent": 14}, "structure": {"cell": {"a": 5.128, "b": 3.638, "c": 7.094, "beta": 110.25}, "sites": [["Nb", "2e", 0.1922, 0.25, 0.427], ["Nb", "2e", 0.2022, 0.25, 0.9206], ["Ni", "2e", 0.6589, 0.25, 0.2964], ["Ge", "2e", 0.6484, 0.25, 0.7873]], "relaxed_in": "r²SCAN", "starting_structure": "a calculated one from the Alexandria database"}, "ground_state": {"method": "r²SCAN", "program": "dft", "energy_above_hull_meV_per_atom": 77, "magnetic_order": "ferromagnetic", "kind_of_order_is_decided_in_this_method": false}, "notes_on_the_results": {"notes": ["The plasma frequency is 4.06 eV along b, 2.76 along [10−1] and 2.69 at 19° from [101], with a root mean square of 3.23.", "The resistivity times λ is 9.62 × 10⁻¹⁶ Ω m² along b, 19.6 at 11° from a and 20.6 at 11° from the normal to the ab plane, with a harmonic mean of 14.7.", "The mean plasma frequency is 2.43 eV for the majority spin and 2.12 eV for the minority spin, which add in squares. In these sums the two spins have 0.31 and 0.48 states per eV and atom, with root-mean-square velocities of 3.37 and 2.35 × 10⁵ m/s. With one relaxation time, the current's spin polarisation is 14%, in favour of the majority spin.", "The remaining notes are on the crystal's structure and ground state.", "The magnetic order is undecided, since the lowest states are too close to rank with confidence. DFT often gives a metal weak moments that the real one lacks, so this one's may not be real."]}, "run_times": {"this_property": ["r²SCAN single point with band energies, 3 runs (8 atoms, 756 k-points, spin-polarised): from 36 s (bands at 180 k-points) to 51 s (bands at 320 k-points) on 16 vCPUs (Intel Xeon), summing to 2.3 min.", "BoltzTraP2, band interpolation and Boltzmann transport, 2 runs (8 atoms): 8 s (12 bands, 180 irreducible k-points) and 8 s (14 bands, 445 irreducible k-points) on 4 vCPUs (AMD EPYC).", "Together these used 37 vCPU-minutes."]}}